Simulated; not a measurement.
{"material": "amorphous Zn₅₉In₄₁ oxide", "family": "amorphous oxide semiconductors", "design": {"base": "Zn", "second": "In", "second_percent": 41, "third": null, "third_percent": 0, "fourth": null, "fourth_percent": 0}, "nominal_atomic_percent": {"In": 18.59, "O": 54.65, "Zn": 26.76}, "method": "One cell of this glass, which learned potentials quenched from the melt and DFT then relaxed. One cell's values scatter about the glass's. Springs kept the hot anions from pairing. So fast a quench leaves more disorder than a real glass has, and the composition may really crystallise or unmix. VASP then calculated the cells in r²SCAN+rVV10 at one k-point, without spin. A cell counts as relaxed if no force is over 0.15 eV/Å. A learned potential proposes how the ions follow a strain or a field, and directions in which it slides are pinned. That can leave one cell's modulus a fifth too high. The moduli are Voigt's averages, an upper bound. Neighbours are counted within 1.32 times the cation's usual distance to its three nearest anions, and their means are over the cations. The mean bond length averages each kind of bond's median. The formation energy is from the elements' crystals and molecules, whose runs had their own cutoff and k-meshes, with no correction. The electrons' responses are plain r²SCAN's. The spectrum is of independent electrons on a finer mesh, with the empty bands raised by HSE06's shift. Tauc's line is fitted where α is 30,000 to 200,000 per cm, and no gap is given where it ends well below the cells' lowest transitions. The index is at 633 nm, from ε∞ in a finite field, with that spectrum's dispersion.", "check_against_measurements": {"summary": "Against measurements on dense films and bulk glasses of oxides and oxynitrides, this method's mean error, and its root-mean-square error in a change, were: density 1% low and 5% (45 cases); Young's modulus 18% low and 21% (29 cases); index 1% high and 3% (34 cases); dielectric constant κ 3% low and 37% (76 cases); Tauc gap 13% low and 23% (31 cases, and 1 with no value). Over amorphous materials of all sorts, they were 1% high and 2% for 50 bond lengths, and 1% high and 13% for 53 coordination numbers. No formation energy or thermal conductivity was compared.", "properties": {"density": {"bar": "met", "least_change_taken_as_resolved": "12%"}, "Young's modulus": {"bar": "missed, with an error in a change of 21% (23% among films), against a bar of 11% and 64% for predicting no change", "least_change_taken_as_resolved": "26%"}, "refractive index": {"bar": "missed, with an error in a change of 4.1% among films, against a bar of 3.5% and 19% for predicting no change", "least_change_taken_as_resolved": "7%"}, "dielectric constant κ": {"bar": "missed, with an error in a change of 37% (45% among films), against a bar of 15% and 90% for predicting no change", "least_change_taken_as_resolved": "57%"}, "mean bond length": {"bar": "missed, with an error in a change of 2.7% among films, against a bar of 2% and 22% for predicting no change", "least_change_taken_as_resolved": "4%"}, "mean coordination number": {"bar": "missed, with an error in a change of 13% (15% among films), against a bar of 10% and 69% for predicting no change", "least_change_taken_as_resolved": "17%"}}}, "atoms_in_the_cell": {"In": 18, "O": 53, "Zn": 26}, "density_g_per_cm3": 6.119, "youngs_modulus_gpa": 97.915, "mean_coordination": 4.705, "mean_bond_length_angstrom": 2.066, "formation_energy_ev_per_atom": -1.629, "bulk_modulus_gpa": 109.743, "shear_modulus_gpa": 36.23, "failures": [], "structure_from_the_learned_potential": {"cubic_cell_side_angstrom": 10.807, "positions_angstrom": {"In": [[6.471, 6.008, 0.884], [8.49, 6.695, 9.242], [2.627, 2.29, 4.321], [0.68, 4.488, 10.348], [2.134, 10.549, 1.415], [8.06, 1.376, 7.234], [10.539, 1.647, 2.096], [3.215, 6.614, 0.212], [0.127, 1.357, 9.617], [1.55, 4.858, 5.762], [0.424, 4.714, 2.776], [1.264, 7.624, 3.387], [7.54, 8.971, 6.407], [0.124, 7.972, 0.298], [6.659, 8.036, 3.466], [4.882, 10.766, 6.754], [3.297, 3.322, 1.217], [3.918, 7.757, 5.729]], "O": [[4.737, 6.947, 3.947], [1.927, 1.764, 2.241], [9.126, 1.983, 3.601], [6.573, 10.691, 0.212], [2.209, 8.157, 1.369], [3.503, 0.646, 5.173], [6.077, 1.203, 3.329], [6.749, 4.335, 4.81], [4.057, 10.337, 2.12], [5.28, 6.756, 7.025], [10.124, 3.325, 9.197], [2.054, 5.727, 3.873], [3.079, 3.454, 6.109], [7.876, 5.28, 7.729], [9.047, 7.998, 7.579], [1.764, 2.671, 10.231], [3.166, 9.44, 7.025], [1.945, 4.932, 1.216], [9.191, 2.849, 6.258], [0.485, 0.186, 4.838], [8.193, 9.689, 2.837], [0.887, 8.472, 9.079], [1.924, 0.004, 10.125], [10.715, 6.791, 2.013], [10.349, 8.042, 4.508], [4.444, 1.151, 8.417], [9.408, 1.192, 0.353], [4.112, 3.388, 3.272], [5.513, 7.98, 1.62], [7.717, 7.27, 5.231], [4.049, 8.293, 9.846], [5.611, 9.319, 5.052], [10.796, 5.587, 6.978], [4.863, 4.148, 8.522], [6.654, 7.316, 9.983], [0.163, 10.211, 2.002], [4.572, 1.992, 0.29], [9.889, 0.411, 8.12], [0.81, 3.258, 4.447], [2.324, 5.707, 9.379], [6.001, 1.762, 6.258], [10.287, 3.615, 1.272], [7.411, 2.275, 9.023], [10.4, 6.242, 9.908], [9.818, 5.242, 4.301], [2.536, 6.486, 6.74], [7.642, 4.716, 10.536], [9.199, 8.873, 10.435], [2.702, 8.808, 4.249], [8.282, 10.754, 5.693], [4.535, 5.292, 1.193], [7.593, 6.461, 2.484], [6.267, 9.648, 7.903]], "Zn": [[9.213, 6.792, 3.285], [9.525, 4.207, 7.584], [7.8, 0.538, 3.883], [8.56, 3.791, 4.518], [3.165, 1.536, 9.698], [9.958, 9.389, 8.614], [10.045, 9.84, 3.804], [8.715, 3.084, 10.653], [3.921, 8.375, 2.621], [9.659, 6.837, 5.95], [1.993, 10.172, 5.584], [4.069, 5.307, 3.334], [1.04, 6.741, 8.219], [8.468, 10.227, 0.83], [5.782, 2.771, 4.458], [10.399, 1.781, 5.236], [6.72, 5.724, 6.116], [6.692, 4.158, 8.9], [5.983, 1.185, 9.661], [5.73, 8.993, 0.026], [3.767, 5.527, 7.928], [4.742, 10.673, 3.917], [5.491, 7.922, 8.517], [4.568, 2.822, 7.192], [2.615, 9.327, 8.937], [5.495, 0.855, 1.537]]}}, "structure_relaxed_by_dft": {"cubic_cell_side_angstrom": 10.779, "positions_angstrom": {"In": [[6.459, 5.985, 0.884], [8.484, 6.706, 9.235], [2.604, 2.276, 4.311], [0.687, 4.486, 10.316], [2.129, 10.493, 1.417], [8.039, 1.358, 7.215], [10.516, 1.632, 2.106], [3.217, 6.593, 0.198], [0.142, 1.357, 9.597], [1.526, 4.856, 5.737], [0.407, 4.73, 2.758], [1.254, 7.628, 3.383], [7.521, 8.941, 6.388], [0.116, 7.986, 0.331], [6.63, 8.01, 3.45], [4.862, 10.73, 6.739], [3.28, 3.311, 1.207], [3.896, 7.743, 5.699]], "O": [[4.726, 6.928, 3.931], [1.913, 1.723, 2.238], [9.084, 1.971, 3.586], [6.57, 10.666, 0.188], [2.219, 8.118, 1.365], [3.493, 0.646, 5.163], [6.045, 1.204, 3.313], [6.723, 4.314, 4.795], [4.059, 10.3, 2.088], [5.263, 6.737, 6.973], [10.115, 3.306, 9.18], [2.051, 5.729, 3.862], [3.046, 3.443, 6.108], [7.869, 5.298, 7.706], [9.03, 7.982, 7.555], [1.789, 2.679, 10.233], [3.144, 9.415, 7.003], [1.938, 4.938, 1.219], [9.151, 2.841, 6.243], [0.491, 0.211, 4.783], [8.154, 9.647, 2.839], [0.882, 8.461, 9.087], [1.902, 0.012, 10.105], [10.663, 6.792, 2.034], [10.355, 8.043, 4.559], [4.431, 1.15, 8.383], [9.404, 1.166, 0.365], [4.078, 3.373, 3.263], [5.518, 7.951, 1.602], [7.706, 7.253, 5.198], [4.043, 8.272, 9.819], [5.594, 9.295, 5.042], [0.001, 5.56, 6.995], [4.863, 4.152, 8.49], [6.625, 7.284, 9.947], [0.164, 10.073, 1.982], [4.574, 1.992, 0.283], [9.872, 0.424, 8.095], [0.796, 3.254, 4.409], [2.326, 5.69, 9.341], [5.999, 1.739, 6.237], [10.263, 3.597, 1.273], [7.409, 2.278, 8.988], [10.382, 6.237, 9.921], [9.807, 5.24, 4.326], [2.512, 6.491, 6.703], [7.63, 4.695, 10.52], [9.139, 8.812, 10.394], [2.702, 8.81, 4.222], [8.297, 10.71, 5.668], [4.522, 5.265, 1.189], [7.579, 6.429, 2.489], [6.253, 9.619, 7.886]], "Zn": [[9.175, 6.807, 3.334], [9.5, 4.188, 7.578], [7.75, 0.537, 3.879], [8.543, 3.784, 4.505], [3.163, 1.517, 9.675], [9.937, 9.375, 8.586], [9.981, 9.811, 3.822], [8.699, 3.071, 10.647], [3.914, 8.337, 2.594], [9.636, 6.805, 5.965], [1.972, 10.146, 5.562], [4.043, 5.298, 3.303], [1.039, 6.742, 8.207], [8.442, 10.188, 0.818], [5.735, 2.767, 4.438], [10.362, 1.786, 5.224], [6.706, 5.703, 6.092], [6.695, 4.161, 8.867], [5.971, 1.208, 9.629], [5.724, 8.975, 0.011], [3.746, 5.512, 7.877], [4.708, 10.638, 3.891], [5.466, 7.874, 8.48], [4.57, 2.826, 7.159], [2.61, 9.309, 8.912], [5.499, 0.848, 1.518]]}}, "run_times": ["melt and quench on the learned potential PET-MAD-S 1.6 (with VASP's single points, to correct its pressure), 6 runs (97 atoms): 2,494 to 6,010 s each on 16 vCPUs (AMD EPYC).", "r²SCAN+rVV10 relaxation in VASP, 6 runs (97 atoms): 1,495 to 5,202 s each on 16 vCPUs (AMD EPYC).", "r²SCAN response to a field in VASP, 4 runs (97 atoms): 2,627 to 3,800 s each on 16 vCPUs (AMD EPYC).", "r²SCAN response to a field in VASP (again, by damped steps, as the Born charges had missed their sum rule) (97 atoms): 6,763 s on 16 vCPUs (AMD EPYC).", "r²SCAN+rVV10 force constants in VASP, 4 runs (97 atoms): 1,384 to 1,816 s each on 16 vCPUs (AMD EPYC, Intel Xeon).", "r²SCAN+rVV10 elastic constants in VASP, 6 runs (97 atoms): 2,250 to 4,352 s each on 16 vCPUs (AMD EPYC, Intel Xeon).", "HSE06 levels in VASP, 4 runs (97 atoms): 227 to 464 s each on 16 vCPUs (AMD EPYC, Intel Xeon).", "r²SCAN optical spectrum in VASP, 4 runs (97 atoms): 1,301 to 2,411 s each on 16 vCPUs (AMD EPYC, Intel Xeon)."]}